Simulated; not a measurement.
{"formula": "BaGeTeO6", "space_group": "P312", "property": "point defect", "of": {"defect": "O vacancy"}, "method": {"name": "r²SCAN supercell at one k-point, searched from several starting structures in PBEsol, corrected for its size, and set against HSE06's band edges", "program": "VASP 6.6.1, with our DFT code for the band edges and the permittivity, and pydefect 0.10.1 for the correction", "known_error": "Seven anion vacancies' levels were 0.6 eV from measured ones on average; formation energies were 0.5 eV off for Schottky and Frenkel pairs, nearly all in halides, and a like calculation of neutral oxygen vacancies was 0.8 eV off."}, "notes": ["Charges from +2 to 0 were calculated, in a supercell of 72 atoms whose images lie 10.2 Å apart. There, at one mean-value k-point, away from Γ, VASP relaxed six defect structures with PBEsol, and then, with r²SCAN, the best at each charge that the defect held. A relaxation stops, often at its first step in the second functional, once it is predicted to gain under 4 meV more in the first or 8 meV in the second, and that gain is counted. One that runs out of steps may have up to 50 meV left. The size correction (after Kumagai and Oba) uses a static permittivity of 7.8 to 10.6 by axis.", "The remaining notes are on the crystal's structure and ground state.", "The gap in r²SCAN is typically 20 to 30% too narrow, by our tests."], "caution": "Some of these results are doubtful; see the notes after them.", "structure": {"cell": {"a": 5.11, "c": 5.848}, "sites": [["Ba", "1a", 0, 0, 0], ["Ge", "1d", "1/3", "2/3", 0.5], ["Te", "1f", "2/3", "1/3", 0.5], ["O", "6l", 0.0039, 0.3885, 0.6856]], "relaxed_in": "r²SCAN", "starting_structure": "a calculated one, made by putting other elements into a structure from the Materials Project or the Crystallography Open Database and relaxing it with the learned potential PET-OMat"}, "values": {"host_band_gap_eV": 5.03, "stable_charges": [2, 1, 0], "further_charges_may_be_stable": true, "transition_levels": [{"charges": "+2/+1", "above_valence_band_eV": 2.3, "below_conduction_band_eV": 2.73}, {"charges": "+1/0", "above_valence_band_eV": 2.4, "below_conduction_band_eV": 2.63}], "formation_energy_with_fermi_level_at_valence_band_top_eV": {"+2": -3.19, "+1": -0.89, "0": 1.51}, "formation_energy_with_fermi_level_in_mid_gap_eV": 1.51, "growth_for_these_energies": {"favours_the_defect": "most", "chemical_potentials_from_elements_at_0_K_eV": {"O": -1.53}, "in_equilibrium_with": ["solid BaGe₄O₉ from the Materials Project", "solid Ba₃Te₄O₁₁ from the Materials Project"]}, "opposite_growth": {"chemical_potentials_from_elements_at_0_K_eV": {"O": -1.1}, "in_equilibrium_with": ["O₂ gas at 1000 K and 1 bar"], "adds_to_formation_energy_eV": 0.43}, "unpaired_electrons": {"+2": 0, "+1": 1, "0": 0}, "capture_of_a_carrier": {"charge_before": 1, "captures": "electron", "zero_phonon_line_eV": 2.63, "relaxation_energy_eV": 1.43, "mean_phonon_energy_meV": 54, "huang_rhys_factor": 26.2, "classical_barrier_to_nonradiative_capture_eV": 0.25, "emission_peak_if_radiative_eV": 1.2, "emission_width_at_300_K_eV": 0.74}}, "ground_state": {"method": "r²SCAN", "program": "our DFT code", "energy_above_hull_meV_per_atom": 0, "magnetic_order": "none"}, "notes_on_the_results": {"notes": ["Aligned by the mean electrostatic potential, HSE06's valence-band top lies 0.80 eV below r²SCAN's, and its conduction-band bottom 0.33 eV above r²SCAN's, whose gap is 3.89 eV with the supercell's settings. These values leave out spin–orbit coupling, which hardly changes the ground state's gap. Unless it is said below, a deep level stays put while those edges move, so its depth changes by that edge's shift.", "At a charge of +2, its nearest Ge (at first 1.91 Å away) moves about 0.3 Å outwards, and its nearest Te (at first 1.93 Å away) moves about 0.25 Å outwards. At a charge of +1, with one unpaired electron and 91% of the atoms' spin on four O and one Te, its nearest Ge (at first 1.91 Å away) moves about 0.35 Å outwards, and its nearest Te (at first 1.93 Å away) moves by under 0.05 Å on average. At a charge of 0, its nearest Ge (at first 1.91 Å away) moves about 0.4 Å outwards, and its nearest Te (at first 1.93 Å away) moves about 0.25 Å inwards.", "At a charge of +1 the defect can capture an electron from the conduction-band bottom, which frees 2.63 eV. The atoms then move, by 4.4 amu^½ Å in mass-weighted distance, and give 1.43 eV to phonons, so the emission peaks at 1.20 eV. Of that relaxation, 0.41 eV is the correction for the cell's size, mostly for the ions' polarisation beyond it. The motion and its forces are only those within the cell. By the forces that set off that motion, the phonons' mean energy is 54 meV, and so the Huang–Rhys factor is 26. That makes the band 0.66 eV wide at half its height in the cold, and 0.74 eV at 300 K. The two states' parabolas cross 0.25 eV up, which is the classical barrier to capture without light. Any error in HSE06's gap passes into these energies. Stiff modes rule the phonons' mean energy, so the Huang–Rhys factor is a lower bound. The electron is taken from its band's edge, though by this method it first traps itself in this crystal, by 0.48 eV, which would lower the zero-phonon line by as much. In our tests in GaN, this method's emission peaks were 0.15 to 0.9 eV too low.", "No run was made at a negative charge, since the search stops where PBEsol shows no level of the defect's own for more electrons, so such a state isn't ruled out.", "O₂ is taken as no richer than at 1000 K and 1 bar, and all else is at 0 K. With the Fermi level less than 1.59 eV above the valence-band top its energy is below zero, so it would form until it had pushed the Fermi level back.", "The charge +1 is stable by only 0.05 eV, which is within this method's error, so it may not be stable at all. HSE06 often makes so wide a gap too narrow, by a few tenths of an eV or, in the widest, by over 2 eV, so levels may lie further from one edge or both than is given, and one just inside the true gap may be missed. The edges' error also passes into the formation energies of charged states, and of those with a shallow or localised carrier.", "Another form of this crystal is 3 meV per atom lower, so this one may be unstable to a distortion that this supercell can't hold."]}, "run_times": {"this_property": ["Our DFT code, r²SCAN single point (9 atoms, 81 k-points): 8 s on 4 vCPUs (Intel Xeon).", "Our DFT code, HSE06 single point with band energies (9 atoms, 4×4×4 k-mesh, bands at 1 k-point): 23 s on 16 vCPUs (AMD EPYC).", "Our DFT code, r²SCAN single point with band energies (9 atoms, 180 k-points, bands at 4 k-points): 15 s on 4 vCPUs (AMD EPYC).", "Our DFT code, r²SCAN DFPT Γ-point phonons, permittivity and Born charges with their ground state (9 atoms, 81 k-points, further k-points of its own for the field's response): 20 s on 16 vCPUs (AMD EPYC).", "pydefect, finite-size charge corrections, 7 runs: 2 to 3 s each on 4 vCPUs, summing to 18 s.", "Its runs, timed or not, include those on the perfect crystal, and any on an element, but not those behind its hull of competing phases."]}}